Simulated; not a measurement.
{"property": "core-level binding energies and their shifts (XPS)", "surface": "amorphous Si₃N₄ with 4.3 NH₂ and 4.3 NH per nm²", "species": "Ti(NMe2)4 (tetrakis(dimethylamido)titanium), adsorbed whole. Its Ti is bonded to 1 N of the surface; 1 of its N is bonded to 1 Si of the surface. Within the slab 2 Si–N bonds opened and 1 Si–N bond formed.", "structure_from": "r²SCAN+rVV10 in our DFT code relaxed it, after a search with a learned potential. It's the lowest structure found in which the adsorbate stays whole, and its reactions, which may lead lower, weren't searched for. In that functional it lies at -1.29 eV from the clean slab and the free adsorbate.", "series": ["Core levels after adsorption of the compounds M(NMe2)4 on amorphous Si₃N₄ with 4.3 NH₂ and 4.3 NH per nm², changing the central atom M"], "slab": "The slab was cut from a glass that learned NEP potentials quenched from the melt, and that r²SCAN+rVV10 relaxed to zero stress. Its lower part is held, and the cut bonds there are capped with H. The learned PET-MAD-S 1.6 annealed both the glass and the slab's top, and r²SCAN+rVV10 then chose among several forms. Here its cell has 31 Si, 50 N, 52 H, Ti and 8 C in all, on 1.16 nm², which makes 0.86 of the added species per nm². This is one patch of 1.2 nm² of one glass, whose sites differ from each other and from other patches'. Its top has tetrahedra that share an edge, which may be unusually reactive. The clean face is metastable, as a rearranged form of a slab of 105 atoms lies about 2.9 eV lower in r²SCAN+rVV10.", "definition": "A binding energy is the energy that takes one electron out of that atom's core shell, with the other electrons relaxed and the nuclei held, as in the main line of an X-ray photoelectron spectrum (XPS). It counts from the clean face's vacuum level, with the substrate's own lines held where they are on the clean face, as spectra are aligned in practice. A measured spectrum counts from the sample's Fermi level, and so lies several eV lower, so it's the distances between the lines here, the substrate's included, that compare with one. A shift is this line less the other, so that a positive one is a higher binding energy. Its initial-state part is the change in the depth of the shell's Kohn–Sham level without a hole, and its final-state part is the rest, which is negative where the hole is better screened. Satellites, multiplets and vibrations are left out.", "method": "Plane-wave PAW DFT in VASP 6.6.1, in r²SCAN, HSE06 and PBEsol, all on that one structure, with a cutoff of 450 eV, real-space projectors, Gaussian smearing of 0.05 eV, the Γ point, and the Coulomb kernel cut off across the vacuum. The PAW files are Si_GW, N_GW, H, Ti_sv and C. Each energy is the difference of two self-consistent total energies, with and without the hole (ΔSCF). The hole is spherical and has no spin, and the rest of the core is frozen. The runs have no spin. The electron leaves the slab. Our own classical correction turns the thin slab, with a hole in every cell, into a thick solid with one hole. It treats the hole as a charge in a layered dielectric (after Komsa and Pasquarello, Phys. Rev. Lett. 110, 095505, 2013), whose permittivity is the slab's own answer to a field in r²SCAN. With a hole the bands' fillings are held, with few or no empty bands, so VASP's warnings of too few bands and of their order are expected. The energy is minimised until a step gains under 3 meV, or for at most 16 steps (twice, if those still gain over 30), in PBEsol from the ground state's orbitals, and then in each other functional from the last one's. That aims at the state which grows out of the ground state, though where the hole pulls an empty level down, electrons can drift into it. Charges are Bader's, from critic2, and count the hole's own. They're only a rough guide to a shift, since a hole makes its atom's basin swell, and the border between two atoms of one element moves easily. So a species' gain of Bader electrons overstates what the hole draws from the slab, most of all where its atom is bonded to the surface. A bond here is a distance within about 0.4 Å of the sum of two covalent radii.", "scale": "The calculation gives only differences, so each functional is made to match one measured line of each element, which no shift depends on: Ti 2p3/2 at 453.8 eV from the Fermi level in titanium (as given by the X-Ray Data Booklet), with HSE06 made to match r²SCAN on TiCl4 gas instead; N 1s at 405.52 eV in NH3 gas (as given by Jana and Herbert, 2023); C 1s at 290.84 eV in CH4 gas (as given by Wang and Chong, 2025); Si 2p3/2 at 107.1 eV in SiH4 gas (our estimate from the 107.3 eV that Ozaki et al., 2016 give for Si 2p, which we take for the doublet's centre). ", "known_errors": "Our lab check was on OH, water and small molecules on oxides, half of them on TiO₂. r²SCAN missed 14 measured shifts between two lines of one element in one sample by 0.30 eV on average, or 11% of their mean size (HSE06 by 0.31 eV and PBEsol by 0.29 eV), and by 1.1 at most, and had the right sign in 14 of the 14 of 0.2 eV or more. It missed 4 distances between lines of unlike elements by 0.34 eV on average, or 0.16% (HSE06 by 0.26 eV and PBEsol by 0.53 eV), and by 0.5 at most. That met our own marks. It had no case like this one, with such a species on this sort of substrate, so these values' errors may be larger. A transition metal's own line in a compound is less sure: r²SCAN missed 6 measured shifts of Ti, Cr, Fe and Co between gases by 0.45 eV on average, or 18% (HSE06 by 0.30 eV). The scale of Ti is set in a metallic crystal, and carries over to other materials less well. On such scales r²SCAN's binding energies of gases were off from measurements by -0.1 to +0.1 eV for Sn, -1.2 to -0.3 eV for Ti, -1.1 to -0.3 eV for Cr, +0.3 to +0.4 eV for Fe and +0.2 to +0.9 eV for Co (at most 0.3%), and no other element was tested. A distance between such a line and another element's has that error too, and shifts between like compounds should be surer. On the molecules by which we chose the PAW files, r²SCAN's shifts differed on average from those of all-electron PySCF, whose whole core relaxes, by 0.09 eV for Ti (3%; 3 molecules; 0.10 eV in the final-state part alone), 0.04 eV for N (1%; 8 molecules; 0.02 eV in the final-state part alone), 0.05 eV for C (1%; 10 molecules; 0.03 eV in the final-state part alone) and 0.18 eV for Si (7%; 6 molecules; 0.11 eV in the final-state part alone). In tests on a few insulators and semiconductors, a line moved by 0.03 eV on average and 0.16 at most with the holes twice as far apart, at the same coverage (21 holes, in PBEsol); by 0.03 eV on average and 0.10 at most with a thicker slab (9 holes, in PBEsol); by 0.01 eV on average and 0.08 at most with a finer k-mesh (15 holes, in PBEsol); by 0.03 eV on average and 0.13 at most with a cutoff of 600 eV and exact projectors (9 holes, in r²SCAN). Between our thin slabs of one compound, the distance of the substrate's own lines from each other varies by up to about 0.4 eV (0.7 in SrTiO₃). No shift of a surface species from a free molecule was checked against measurements, and such a one also has the error of the face's vacuum level. The lines are for this coverage, and include the field of the species in the other cells. In three PBEsol tests outside metals, a quarter of the coverage moved a line by 0.14 to 0.37 eV, or 14 to 27% of the species' change to the vacuum level. A line also depends on its structure: bonds 0.02 Å shorter moved one molecule's Hf 4f by 0.22 eV.", "doubts_on_the_structure": ["It counts as whole, but has 1 Ti–N bond stretched by over 18%, and so has gone part of the way to a reaction."], "not_calculated": "The lines of 1 further sort of atom in or beside the species.", "substrate": {"about": "Its own lines are of a hole on one atom near the clean slab's middle, which is only 5 Å under its outermost atoms, moved by their initial-state shifts to the mean of that element's atoms there.", "binding_energy_eV": {"Si 2p3/2": {"r²SCAN": 105.23, "HSE06": 105.27, "PBEsol": 105.11}, "N 1s": {"r²SCAN": 401.02, "HSE06": 401.07, "PBEsol": 401.17}}, "standard_deviation_of_those_atoms'_levels_in_r²SCAN_eV": {"Si": 0.29, "N": 0.36}, "electronic_permittivity_in_the_slab's_middle_in_r²SCAN": 4.1, "change_of_the_vacuum_level_from_the_clean_face's_in_r²SCAN_eV": -0.17}, "lines": [{"line": "Ti 2p3/2", "atom": "Ti1", "which_is": "Ti in Ti(NMe2)4, bonded to 4 N, and to N of the surface", "atoms_like_it_with_itself": 1, "bond_lengths_ang": {"N": [1.87, 1.91, 1.96, 2.34], "surface N": [2.3]}, "height_over_the_clean_face's_outermost_heavy_atom_ang": 1.5, "doubt": "Its energy was slow to settle, probably as electrons drifted into a level that the hole pulls down. So every functional's value may include some or all of that transfer, and a measured line may be split, or lie higher. ", "binding_energy_eV": {"r²SCAN": 460.36, "HSE06": 460.38, "PBEsol": 460.03}, "shifts": [{"from": "free Ti(NMe2)4's Ti bonded to 4 N", "eV": {"r²SCAN": -0.22, "HSE06": -0.18, "PBEsol": -0.28}, "initial-state_part_in_r²SCAN_eV": 0.81, "final-state_part_in_r²SCAN_eV": -1.03}], "in_r²SCAN": {"bader_charge_without_and_with_the_hole_e": [2.02, 1.74], "species'_gain_of_bader_electrons_with_the_hole": 0.22, "correction_for_the_hole's_images_already_included_eV": 2.91}}, {"line": "N 1s", "atom": "N2", "which_is": "N in Ti(NMe2)4, bonded to 2 C and Ti, and to Si of the surface", "atoms_like_it_with_itself": 1, "bond_lengths_ang": {"C": [1.48, 1.49], "Ti": [2.34], "surface Si": [1.83]}, "height_over_the_clean_face's_outermost_heavy_atom_ang": 0.4, "binding_energy_eV": {"r²SCAN": 403.42, "HSE06": 403.53, "PBEsol": 403.49}, "shifts": [{"from": "the substrate's own line", "eV": {"r²SCAN": 2.4, "HSE06": 2.46, "PBEsol": 2.33}, "initial-state_part_in_r²SCAN_eV": 2.31, "final-state_part_in_r²SCAN_eV": 0.09}, {"from": "free Ti(NMe2)4's N bonded to 2 C and Ti", "eV": {"r²SCAN": 0.58, "HSE06": 0.63, "PBEsol": 0.5}, "initial-state_part_in_r²SCAN_eV": 1.41, "final-state_part_in_r²SCAN_eV": -0.83}], "in_r²SCAN": {"bader_charge_without_and_with_the_hole_e": [-1.51, -1.32], "species'_gain_of_bader_electrons_with_the_hole": 0.17, "correction_for_the_hole's_images_already_included_eV": 2.74}}, {"line": "C 1s", "atom": "C3", "which_is": "C in Ti(NMe2)4, bonded to 3 H and N", "atoms_like_it_with_itself": 8, "bond_lengths_ang": {"H": [1.09, 1.1, 1.1], "N": [1.45]}, "height_over_the_clean_face's_outermost_heavy_atom_ang": 1.4, "binding_energy_eV": {"r²SCAN": 290.01, "HSE06": 290.03, "PBEsol": 289.93}, "shifts": [{"from": "free Ti(NMe2)4's C bonded to 3 H and N (the mean of 8 such atoms, at 290.83 eV in r²SCAN, which lie from 290.77 to 290.88)", "eV": {"r²SCAN": -0.82, "HSE06": -0.82, "PBEsol": -0.87}, "initial-state_part_in_r²SCAN_eV": 0.19, "final-state_part_in_r²SCAN_eV": -1.01}], "in_r²SCAN": {"bader_charge_without_and_with_the_hole_e": [0.36, -0.76], "species'_gain_of_bader_electrons_with_the_hole": 0.09, "range_of_the_like_atoms'_initial-state_shifts_from_this_one_eV": [-0.17, 0.16], "correction_for_the_hole's_images_already_included_eV": 2.88}}, {"line": "N 1s", "atom": "N4", "which_is": "N in Ti(NMe2)4, bonded to 2 C and Ti", "atoms_like_it_with_itself": 3, "bond_lengths_ang": {"C": [1.44, 1.45], "Ti": [1.91]}, "height_over_the_clean_face's_outermost_heavy_atom_ang": 1.8, "binding_energy_eV": {"r²SCAN": 402.38, "HSE06": 402.41, "PBEsol": 402.49}, "shifts": [{"from": "the substrate's own line", "eV": {"r²SCAN": 1.36, "HSE06": 1.34, "PBEsol": 1.32}, "initial-state_part_in_r²SCAN_eV": 1.38, "final-state_part_in_r²SCAN_eV": -0.02}, {"from": "free Ti(NMe2)4's N bonded to 2 C and Ti", "eV": {"r²SCAN": -0.46, "HSE06": -0.48, "PBEsol": -0.51}, "initial-state_part_in_r²SCAN_eV": 0.48, "final-state_part_in_r²SCAN_eV": -0.94}], "in_r²SCAN": {"bader_charge_without_and_with_the_hole_e": [-1.24, -1.18], "species'_gain_of_bader_electrons_with_the_hole": 0.12, "range_of_the_like_atoms'_initial-state_shifts_from_this_one_eV": [-0.23, 0.06], "correction_for_the_hole's_images_already_included_eV": 2.91}}, {"line": "Si 2p3/2", "atom": "Si5", "which_is": "surface Si bonded to 3 N, and to N of the species", "atoms_like_it_with_itself": 1, "bond_lengths_ang": {"N": [1.71, 1.73, 1.75], "species N": [1.83]}, "height_over_the_clean_face's_outermost_heavy_atom_ang": -1.3, "binding_energy_eV": {"r²SCAN": 105.96, "HSE06": 106.06, "PBEsol": 105.78}, "shifts": [{"from": "the substrate's own line", "eV": {"r²SCAN": 0.73, "HSE06": 0.79, "PBEsol": 0.67}, "initial-state_part_in_r²SCAN_eV": 0.68, "final-state_part_in_r²SCAN_eV": 0.05}], "in_r²SCAN": {"bader_charge_without_and_with_the_hole_e": [3.05, 2.94], "correction_for_the_hole's_images_already_included_eV": 2.6}}, {"line": "N 1s", "atom": "N6", "which_is": "surface N bonded to 2 H and Si, and to Ti of the species", "atoms_like_it_with_itself": 1, "bond_lengths_ang": {"H": [1.02, 1.04], "Si": [1.75], "species Ti": [2.3]}, "hydrogen_bonds": ["donated to N, 2.15 Å from the H", "donated to N, 1.81 Å from the H"], "height_over_the_clean_face's_outermost_heavy_atom_ang": -0.8, "binding_energy_eV": {"r²SCAN": 402.43, "HSE06": 402.53, "PBEsol": 402.39}, "shifts": [{"from": "the substrate's own line", "eV": {"r²SCAN": 1.41, "HSE06": 1.45, "PBEsol": 1.23}, "initial-state_part_in_r²SCAN_eV": 1.04, "final-state_part_in_r²SCAN_eV": 0.37}], "in_r²SCAN": {"bader_charge_without_and_with_the_hole_e": [-1.74, -1.49], "correction_for_the_hole's_images_already_included_eV": 2.65}}, {"line": "Si 2p3/2", "atom": "Si7", "which_is": "surface Si bonded to 4 N", "atoms_like_it_with_itself": 1, "bond_lengths_ang": {"N": [1.73, 1.73, 1.74, 1.77]}, "height_over_the_clean_face's_outermost_heavy_atom_ang": -3.6, "binding_energy_eV": {"r²SCAN": 105.33, "HSE06": 105.39, "PBEsol": 105.18}, "shifts": [{"from": "the substrate's own line", "eV": {"r²SCAN": 0.09, "HSE06": 0.12, "PBEsol": 0.07}, "initial-state_part_in_r²SCAN_eV": 0.16, "final-state_part_in_r²SCAN_eV": -0.07}], "in_r²SCAN": {"bader_charge_without_and_with_the_hole_e": [3.06, 2.98], "correction_for_the_hole's_images_already_included_eV": 2.43}}, {"line": "N 1s", "atom": "N8", "which_is": "surface N bonded to 3 Si", "atoms_like_it_with_itself": 1, "bond_lengths_ang": {"Si": [1.73, 1.77, 1.81]}, "height_over_the_clean_face's_outermost_heavy_atom_ang": -3.7, "binding_energy_eV": {"r²SCAN": 401.21, "HSE06": 401.28, "PBEsol": 401.32}, "shifts": [{"from": "the substrate's own line", "eV": {"r²SCAN": 0.19, "HSE06": 0.21, "PBEsol": 0.16}, "initial-state_part_in_r²SCAN_eV": 0.43, "final-state_part_in_r²SCAN_eV": -0.24}], "in_r²SCAN": {"bader_charge_without_and_with_the_hole_e": [-2.29, -1.72], "correction_for_the_hole's_images_already_included_eV": 2.43}}], "agreement_of_the_functionals": {"shifts_whose_sign_they_agree_on": 9, "shifts_whose_sign_they_disagree_on": 0, "other_shifts_within_0.1_eV_of_zero_in_one_or_more": 1, "their_mean_span": "0.09 eV, or 11% of the shifts' mean size"}, "clean_face's_top_atoms'_binding_energies_in_r²SCAN_eV": ["N bonded to 2 H and Si, 1.0 Å deep: 402.50", "Si bonded to 4 N, 2.6 Å deep: 105.38", "N bonded to H and 2 Si, 2.2 Å deep: 401.38", "N bonded to 3 Si, 3.2 Å deep: 400.43", "N bonded to 3 Si, 3.0 Å deep: 401.13"], "structure": {"about": "In Å, with z along the outward normal. The atoms with lines are numbered, and the rest of the species and the slab's nearest atoms follow.", "cell_ang": [[10.728, 0.0, 0.0], [0.593, 10.854, 0.0], [0.0, 0.0, 24.0]], "atoms": ["Ti1 0.00 0.00 0.00", "N2 -0.19 -2.05 -1.10", "C3 2.05 2.02 -0.07", "N4 1.76 0.66 0.35", "Si5 0.00 -1.38 -2.79", "N6 0.25 0.26 -2.27", "Si7 1.81 -2.09 -5.07", "N8 2.16 -0.36 -5.16", "C -1.32 2.81 -0.27", "N -1.25 1.39 -0.06", "C -2.43 0.69 -0.52", "H -1.38 3.06 -1.34", "H -2.21 3.23 0.22", "H -0.43 3.30 0.15", "H -3.31 0.94 0.10", "H -2.30 -0.40 -0.44", "H -2.68 0.93 -1.56", "C 2.71 0.21 1.34", "H 2.66 0.80 2.26", "H 2.55 -0.84 1.59", "H 3.74 0.30 0.94", "H 1.42 2.31 -0.91", "H 3.09 2.12 -0.38", "H 1.88 2.73 0.75", "C -1.69 -0.44 2.45", "N -0.49 -0.81 1.71", "C 0.17 -1.87 2.44", "H -2.15 0.45 2.03", "H -1.45 -0.23 3.50", "H -2.44 -1.25 2.44", "H 1.12 -2.15 1.99", "H 0.36 -1.57 3.48", "H -0.45 -2.79 2.49", "C 0.98 -2.87 -0.68", "C -1.41 -2.79 -0.69", "H 1.91 -2.31 -0.76", "H 0.83 -3.17 0.36", "H 1.08 -3.78 -1.28", "H -1.49 -2.77 0.39", "H -2.30 -2.35 -1.14", "H -1.36 -3.83 -1.04", "H -0.42 0.92 -2.67", "H 1.20 0.63 -2.46", "N 1.35 -2.23 -3.41", "Si 1.64 0.49 -6.57", "N 0.51 -2.69 -6.04", "N -1.38 -1.37 -3.83", "N 3.07 -2.91 -5.94", "Si 3.61 0.16 -4.21", "H 1.71 -3.15 -3.06", "H 3.63 1.23 -2.17", "H 0.72 -6.41 -1.46", "H -4.51 -0.86 -0.76", "N -3.69 -2.64 -2.96", "H -4.85 1.82 -1.64", "H -0.52 -5.67 -2.24", "N -4.50 2.42 -2.37", "N -3.74 0.14 -3.71", "N -1.32 -4.14 -3.61", "H -0.34 -3.86 -3.60", "H 2.87 -0.20 -2.03", "H -0.34 1.11 -4.71", "N 3.18 0.76 -7.34", "N 2.46 -4.75 -3.35", "N 0.26 -6.31 -2.36"]}, "run_times": ["the ground state of a slab in VASP, in PBEsol and then r²SCAN and then HSE06, with its answer to a field (142 atoms): 936 s on 16 vCPUs (AMD EPYC).", "a core hole of a slab in VASP, in PBEsol and then r²SCAN and then HSE06, 8 runs (142 atoms): 505 to 741 s each on 16 vCPUs (AMD EPYC, Intel Xeon)."]}